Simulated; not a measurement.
{"formula": "LaBiOTe2", "space_group": "P4/nmm", "property": "relaxed structure and formation energy", "method": {"name": "r²SCAN+rVV10", "program": "dft", "known_error": "On layered crystals in our tests, it missed measured formation enthalpies by 0.08 eV per atom and volumes by 1.9% on average. Its competing phases and elements may have used any of our builds. Put on one zero, their energies agreed within 0.13 meV per atom in nine of ten, but about one magnetic run in fifty ended in another state."}, "notes": ["A learned potential took the relaxation's first steps, and DFT finished it. No distortion of lower symmetry was looked for, except any that an order of spins or orbitals brings, so the crystal may be unstable against one.", "The values with spin–orbit coupling rest on a further run, with no atom moved. All the others leave it out. In our tests on four compounds of Pb, formation energies lay 0.12 eV per atom below measured enthalpies on average without the coupling, and 0.03 below with it.", "The hull is built from a list of measured and predicted phases of these elements, in the same method. Most of those were relaxed by a learned potential and then loosely by DFT, which in a few left the potential's cell as it was.", "Without spin–orbit coupling, which lowers free atoms of Tl, Pb, Bi and Po, the cohesive energy is too high.", "A label such as Te1 counts that element's sites, in the structure's order.", "The formation energy is relative to double hcp La, rhombohedral Bi, O₂ molecules and trigonal Te.", "Our list of phases has no other structure of this formula, so none was compared.", "Its two gaps alone don't show whether spin–orbit coupling has inverted the bands.", "Without spin–orbit coupling, the gap in r²SCAN+rVV10 of a compound of Pb, Bi or Po can be far wider than the real one, as it is in PbTe and Bi₂Te₃.", "With spin–orbit coupling a gap in r²SCAN+rVV10 is usually too narrow, unless the bands are inverted, so it needn't be nearer the real one than the gap without."], "caution": "Some of these results are doubtful; see the notes after them.", "structure": {"origin_choice": 2, "cell": {"a": 4.283, "c": 15.827}, "sites": [["La", "2c", 0.25, 0.25, 0.0721], ["Bi", "2c", 0.25, 0.25, 0.6375], ["O", "2a", 0.75, 0.25, 0], ["Te", "2c", 0.25, 0.25, 0.4049], ["Te", "2c", 0.25, 0.25, 0.8173]], "relaxed_in": "r²SCAN+rVV10", "before_relaxation": {"source": "a calculated one from the Alexandria database", "space_group": "P4/nmm", "origin_choice": 2, "cell": {"a": 4.3, "c": 16.177}, "sites": [["La", "2c", 0.25, 0.25, 0.0708], ["Bi", "2c", 0.25, 0.25, 0.6398], ["O", "2a", 0.75, 0.25, 0], ["Te", "2c", 0.25, 0.25, 0.4094], ["Te", "2c", 0.25, 0.25, 0.8184]]}}, "values": {"formation_energy_eV_per_atom": -1.738, "energy_above_hull_meV_per_atom": 66, "cohesive_energy_eV_per_atom": 4.66, "band_gap_eV": 0.68, "gap_is_direct": false, "least_direct_gap_eV": 0.79, "density_g_per_cm3": 7.08, "volume_Å3_per_atom": 29.04, "magnetic_order": "none", "formation_energy_with_spin_orbit_eV_per_atom": -1.705, "band_gap_with_spin_orbit_eV": 0.16, "least_direct_gap_with_spin_orbit_eV": 0.3, "dimensions_of_bonding": 2, "is_polar": false, "nearest_neighbours_Å": {"La–O": 2.43, "Bi–Te": 2.85}, "neighbours": {"La": "4 O at 2.43 Å and 4 Te at 3.50 Å [1 more Te at 4.03 Å]", "Bi": "6 Te (1 at 2.85, 4 at 3.10 and 1 at 3.68 Å)", "O": "4 La at 2.43 Å", "Te1": "5 Bi (4 at 3.10 and 1 at 3.68 Å)", "Te2": "1 Bi at 2.85 Å and 4 La at 3.50 Å"}, "shortest_distances_of_other_pairs_Å": {"La–La": 3.79}, "lowest_mixture_of_other_formulas": [{"formula": "Bi2Te3", "space_group": "R-3m", "share_of_atoms": 0.5, "formation_energy_eV_per_atom": -0.268, "structure_is_from": "the Materials Project"}, {"formula": "La2O2Te", "space_group": "I4/mmm", "share_of_atoms": 0.5, "formation_energy_eV_per_atom": -3.34, "structure_is_from": "the Materials Project"}], "energy_above_that_mixture_meV_per_atom": 66}, "notes_on_the_results": {"notes": ["With a gap as narrow as this crystal's, r²SCAN+rVV10 can put the wrong valley lowest, as it does in Ge.", "Through its 4 O and 4 Te, La shares faces with 4 La, edges with 4 La, and corners with 4 La and 4 Bi. Through its 6 Te, Bi shares edges with 8 Bi, and corners with 4 La and 4 Bi (Bi–Te–Bi 155°).", "The strongest bonds, judged by their lengths, form layers, and the shortest contact between those is Bi–Te at 3.68 Å.", "No moments survive from a start with parallel spins.", "The band gap is indirect, from Γ to a point near k = (0.48, 0, 0.49). The least direct gap lies at a point near k = (0.46, 0, 0.49). Here k is in the reciprocal axes of the conventional cell."]}, "run_times": {"relaxation_and_ground_state": ["The learned potential PET-MAD, first guess at the structure, which DFT may not use (10 atoms): 11 s on 4 vCPUs (Intel Xeon).", "r²SCAN+rVV10 single point, 3 runs (10 atoms): from 9 s (36 k-points) to 15 s (144 k-points) on 4 vCPUs (AMD EPYC), summing to 35 s.", "r²SCAN+rVV10 relaxation (10 atoms, 64 k-points, 9 steps): 27 s on 4 vCPUs (AMD EPYC).", "r²SCAN+rVV10 relaxation (10 atoms, 144 k-points, 4 steps): 11 s on 16 vCPUs (AMD EPYC).", "r²SCAN+rVV10 single point with band energies (10 atoms, 72 k-points, bands at 62 k-points): 12 s on 16 vCPUs (AMD EPYC).", "r²SCAN+rVV10 single point with band energies, 3 runs (10 atoms, 72 k-points): from 15 s (bands at 33 k-points) to 26 s (bands at 29 k-points) on 4 vCPUs (AMD EPYC), summing to 67 s.", "r²SCAN+rVV10+SOC single point with band energies, 2 runs (10 atoms, 36 k-points): 14 s (bands at 14 k-points) and 18 s (with a search for the band edges over many further k-points) on 16 vCPUs (AMD EPYC).", "Together these used 24 vCPU-minutes."]}}